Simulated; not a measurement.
{"series": "The open step along [11-2] on CoSi₂(111)", "what_changes": "the terraces' width", "about": "These values are gathered from the members' own records, and the series may have further members that aren't given here. A pair of members is compared in the methods that have both. The methods disagree on it if two put it in opposite orders, each by more than any stated margin, and it's otherwise too close to tell if one is within that margin. Signs are counted likewise. A percentage is null where the mean size is within the margin. Agreement between methods doesn't show that they're right.", "quantities": [{"quantity": "the step's energy, in meV/Å, with its lowest ending and the chemical potentials midway", "methods_and_checks": ["Single points in VASP on PBEsol's structures, each stretched to the method's own bulk lattice, at 0 K and with no reconstruction. The slabs are about 18 Å thick, with 0.3 eV of smearing. The method missed our check against 13 measured step energies: r²SCAN+rVV10 was within 20% on Cu, Ag, Pt and Pb, but far off on TiN(111) and Nb(110). Its dipoles were 28% and 76% under two measured ones."], "members": [{"member": "5.6 Å, on (153)", "r²SCAN+rVV10": 222.0, "PBEsol": 215.9, "RPBE": 191.9, "LDA": 227.6}, {"member": "7.5 Å, on (132)", "r²SCAN+rVV10": 212.0, "PBEsol": 208.0, "RPBE": 184.9, "LDA": 219.2}, {"member": "9.4 Å, on (375)", "r²SCAN+rVV10": 210.2, "PBEsol": 205.8, "RPBE": 182.7, "LDA": 217.3}, {"member": "13.1 Å, on (597)", "note": "Of the first ending: The thinner slab moves PBEsol's dipole of 0.259 debye by 0.079, so the dipoles are only rough.", "r²SCAN+rVV10": 210.1, "PBEsol": 206.0, "RPBE": 182.9, "LDA": 217.5}], "agreement": {"margin": 3.0, "all methods": {"on_each_member's_sign": {"agree": 4, "disagree": 0}, "on_each_pair's_order": {"agree": 3, "disagree": 0, "too_close_to_tell": 3}}, "PBEsol against r²SCAN+rVV10": {"on_each_member's_sign": {"agree": 4, "disagree": 0}, "on_each_pair's_order": {"agree": 3, "disagree": 0, "too_close_to_tell": 3}, "mean_difference": -4.65, "mean_absolute_difference_as_percent_of_the_mean_size": 2.2, "mean_absolute_difference_in_changes_between_members_as_percent_of_their_mean_size": 17.6}, "RPBE against r²SCAN+rVV10": {"on_each_member's_sign": {"agree": 4, "disagree": 0}, "on_each_pair's_order": {"agree": 3, "disagree": 0, "too_close_to_tell": 3}, "mean_difference": -28.0, "mean_absolute_difference_as_percent_of_the_mean_size": 13.1, "mean_absolute_difference_in_changes_between_members_as_percent_of_their_mean_size": 24.8}, "LDA against r²SCAN+rVV10": {"on_each_member's_sign": {"agree": 4, "disagree": 0}, "on_each_pair's_order": {"agree": 3, "disagree": 0, "too_close_to_tell": 3}, "mean_difference": 6.83, "mean_absolute_difference_as_percent_of_the_mean_size": 3.2, "mean_absolute_difference_in_changes_between_members_as_percent_of_their_mean_size": 14.7}}}, {"quantity": "the step's dipole, in debye for each period, with its lowest ending and the chemical potentials midway", "methods_and_checks": ["Single points in VASP on PBEsol's structures, each stretched to the method's own bulk lattice, at 0 K and with no reconstruction. The slabs are about 18 Å thick, with 0.3 eV of smearing. The method missed our check against 13 measured step energies: r²SCAN+rVV10 was within 20% on Cu, Ag, Pt and Pb, but far off on TiN(111) and Nb(110). Its dipoles were 28% and 76% under two measured ones."], "members": [{"member": "5.6 Å, on (153)", "r²SCAN+rVV10": 0.321, "PBEsol": 0.259, "RPBE": 0.26, "LDA": 0.248}, {"member": "7.5 Å, on (132)", "r²SCAN+rVV10": 0.336, "PBEsol": 0.271, "RPBE": 0.265, "LDA": 0.261}, {"member": "9.4 Å, on (375)", "r²SCAN+rVV10": 0.349, "PBEsol": 0.282, "RPBE": 0.275, "LDA": 0.272}, {"member": "13.1 Å, on (597)", "note": "Of the first ending: The thinner slab moves PBEsol's dipole of 0.259 debye by 0.079, so the dipoles are only rough.", "r²SCAN+rVV10": 0.328, "PBEsol": 0.259, "RPBE": 0.249, "LDA": 0.249}], "agreement": {"margin": 0.02, "all methods": {"on_each_member's_sign": {"agree": 4, "disagree": 0}, "on_each_pair's_order": {"agree": 1, "disagree": 0, "too_close_to_tell": 5}}, "PBEsol against r²SCAN+rVV10": {"on_each_member's_sign": {"agree": 4, "disagree": 0}, "on_each_pair's_order": {"agree": 2, "disagree": 0, "too_close_to_tell": 4}, "mean_difference": -0.0658, "mean_absolute_difference_as_percent_of_the_mean_size": 19.7, "mean_absolute_difference_in_changes_between_members_as_percent_of_their_mean_size": null}, "RPBE against r²SCAN+rVV10": {"on_each_member's_sign": {"agree": 4, "disagree": 0}, "on_each_pair's_order": {"agree": 1, "disagree": 0, "too_close_to_tell": 5}, "mean_difference": -0.0712, "mean_absolute_difference_as_percent_of_the_mean_size": 21.4, "mean_absolute_difference_in_changes_between_members_as_percent_of_their_mean_size": null}, "LDA against r²SCAN+rVV10": {"on_each_member's_sign": {"agree": 4, "disagree": 0}, "on_each_pair's_order": {"agree": 2, "disagree": 0, "too_close_to_tell": 4}, "mean_difference": -0.076, "mean_absolute_difference_as_percent_of_the_mean_size": 22.8, "mean_absolute_difference_in_changes_between_members_as_percent_of_their_mean_size": null}}}]}